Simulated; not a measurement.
{"step": "Ru(acac)2* → Ru(acac)* + acac*", "abbreviations": {"acac": "acetylacetonate, C5H7O2"}, "face": "RuAl(110)", "about": "Part of a network of reactions for the thermal atomic layer deposition of RuAl on itself. The slab was cut from the crystal at rev-vdW-DF2's lattice (a = 2.993 Å), and is 6.3 Å thick, with its lowest 50% of atoms held and Al and Ru outermost. In rev-vdW-DF2 its surface energy is 42% above that of the lowest face that was tried, (100), at chemical potentials midway between those of the film's equilibria with its two neighbouring solids. In rev-vdW-DF2's tests of this slab with Cl, CO and an adatom, a finer k-mesh than the energies' moved an energy of adsorption by up to 0.007 eV (0.4%), a wider cell (where the site was the same) by 0.01 eV (0.6%), and more held layers by 0.05 eV (2.7%), where the percentages are of those energies' mean size. The clean slab has no moment in rev-vdW-DF2, but r²SCAN+rVV10 has a magnetic state that is 1 meV an atom lower, which isn't used.", "method": "Plane-wave PAW DFT in our DFT code. rev-vdW-DF2 made the structures and vibrations, from starts that learned potentials proposed, and r²SCAN+rVV10, optB88-vdW and RPBE are single points on those structures. optB88-vdW is close kin to rev-vdW-DF2, so their agreement shows little, and RPBE has no dispersion, so it binds large fragments too weakly. A star marks what is adsorbed. Each fragment is alone in its cell on a clean face, where a film that grows is crowded and rough. Energies are electronic, with no zero-point energy unless they say so. The slab is Al56Ru56, with its lowest 56 atoms held, in a cell of 1.77 nm² by 25 Å, with a dipole correction. Its k-mesh is 2×2 shifted for structures and 3×3 shifted for energies, which are extrapolated from a Gaussian smearing of 0.2 eV. Each energy had a search for lower electronic states. rev-vdW-DF2's also tested for a magnet, and the other methods have spin only where it found one. Wavenumbers are with the slab held still, so by the reduced mass the stretch of a bond to one of its atoms is too low, by up to about half where that atom is much the lighter. Reactants and products are each at their lowest found, and apart, from runs that aren't among those timed here. Atoms count as bonded within 1.22 times the sum of their covalent radii plus 0.1 Å, and hollows of different stacking aren't told apart.", "search": "The learned potential PET-MAD began 32 scans, and refined the lowest. Another learned potential climbed from 32 copies of the lowest tops. DFT tried 2 of the lowest paths, and a lower one may exist. Moves between sites and conformers are taken to be faster than the step. One calculator jumped between all these structures, which is the likely cause of any warning on its trajectory's energy.", "known_errors": ["Against 15 barriers of small molecules on Ru, Rh, Ir and NiAl, derived from measurements (three are those of functionals that match molecular beams, one of them RPBE), the mean absolute error was 0.41 eV (46% of the mean size) in rev-vdW-DF2, 0.50 (55%) in r²SCAN+rVV10, 0.35 (39%) in optB88-vdW and 0.16 (18%) in RPBE. On average rev-vdW-DF2 put the 7 from the gas 0.56 eV (77%) too low, the 5 splittings on the surface 0.29 eV (31%) too low and the 3 recombinations 0.28 eV (22%) too high. In rev-vdW-DF2, 29 differences between them of over 0.2 eV (0.87 on average) were 58% off, and 86% had the right sign. So rev-vdW-DF2 missed our pass mark (0.2 eV and 25%, with differences under 50% off and 85% right in sign). RPBE met it. Trends between faces are barely tested. No measured case had a halogen, a precursor or a large ligand, or was on Mo or a silicide.", "In all 26 whole reactions that were checked against tabulated enthalpies (of metal halides, carbonyls and RuO₄), all four methods put the way from the gaseous precursor to the film too far uphill, by a mean 1.6 to 1.9 eV a molecule (47% to 57% of the mean size). Their spread doesn't show this error, and how it's shared among the steps is unknown.", "A random 162 steps were searched again on PET-MAD alone, about three times as hard and from another seed. In rev-vdW-DF2 its top was over 0.1 eV lower (about 14% of a typical barrier) in 24, and that much higher in 11. Only 10 of the lower ones were converged saddles that lead to the products, and those were at most 0.5 eV lower.", "As a test of the program alone, VASP made r²SCAN+rVV10 single points on the same structures for 1099 steps of smaller fragments without spin. Its barriers differed from our DFT code's by a mean 0.004 eV (0.6% of their mean size), and by at most 0.03."], "outcome": "The top is a saddle that was converged on DFT's forces, with a negative curvature along its mode. DFT relaxations from its two sides gave the structures before and after it. Those could stop at 0.05 eV/Å, so either may be a shelf and no true minimum. It's the highest point of a path of several stages, not all of which DFT followed.", "reaction_energy_eV": {"rev-vdW-DF2": -0.2, "r²SCAN+rVV10": -0.09, "optB88-vdW": -0.22, "RPBE": -0.45, "range": "0.36 eV, 150% of their mean size (0.13 eV without RPBE)", "signs": "agree"}, "in_rev-vdW-DF2": {"apart": {"Ru(acac)2*": "Ru to 2 Al and 2 Ru; C to 1 Ru (×5); O to 1 Ru (×2); O to 1 Al; O to 1 Al and 1 Ru", "Ru(acac)*": "Ru to 2 Al and 2 Ru; C to 1 Ru (×2); O to 2 Al and 1 Ru", "acac*": "C to 1 Ru (×3); O to 1 Al; O to 1 Al and 1 Ru"}, "along_the_path": {"before": {"eV_against_the_top_on_the_structures_mesh": -0.42, "parting_Ru1–O21_Å": 2.12, "bonded": "Ru to 2 Al and 2 Ru; C to 1 Al and 1 Ru; O to 1 Al; C to 1 Ru (×2); O to 1 Al and 1 Ru; C to 1 Al; O to 1 Ru"}, "top": {"eV_against_the_top_on_the_structures_mesh": 0.0, "parting_Ru1–O21_Å": 2.77, "bonded": "Ru to 2 Al and 1 Ru; C to 1 Ru (×3); O to 1 Al; O to 1 Al and 1 Ru; C to 1 Al; O to 1 Ru"}, "after": {"eV_against_the_top_on_the_structures_mesh": -0.14, "parting_Ru1–O21_Å": 3.29, "bonded": "Ru to 2 Al and 1 Ru; C to 1 Ru (×3); O to 1 Al; O to 1 Al and 1 Ru; C to 1 Al; O to 1 Ru"}}, "at_the_top": {"bonds_to_the_slab_Å": {"Ru1–Ru(s)": [2.27], "Ru1–Al(s)": [2.59, 2.73], "C6–Ru(s)": [2.22], "O7–Al(s)": [1.95], "C8–Ru(s)": [2.28], "C20–Ru(s)": [2.17], "O21–Al(s)": [1.94], "O21–Ru(s)": [2.2], "C22–Al(s)": [2.37], "O29–Ru(s)": [2.1]}, "own_bonds_Å": {"C2–C6": 1.52, "Ru1–O7": 2.02, "C6–O7": 1.43, "C6–C8": 1.45, "C8–C10": 1.44, "C10–C11": 1.5, "Ru1–O15": 2.06, "C10–O15": 1.28, "C16–C20": 1.51, "C20–O21": 1.37, "C20–C22": 1.47, "C22–C24": 1.41, "C24–C25": 1.51, "C24–O29": 1.3}, "bader_charge_e": -2.2, "bader_charges_e": {"Ru1": 0.2, "C2": 0.02, "C6": 0.29, "O7": -1.14, "C8": -0.13, "C10": 0.76, "C11": 0.01, "O15": -1.08, "C16": 0.03, "C20": 0.47, "O21": -1.2, "C22": -0.28, "C24": 0.68, "C25": -0.01, "O29": -1.1}, "work_function_eV": {"clean": 4.91, "with_it": 4.09}, "d_band_centre_of_the_bonded_atoms_when_clean_eV": -0.83, "largest_move_of_a_slab_atom_Å": 0.24, "wavenumbers_cm-1": "70i 70 82 84 90 98 110 118 131 141 177 186 192 210 217 220 227 250 252 270 274 281 303 315 332 361 385 391 429 437 491 504 540 561 584 614 657 762 782 810 831 884 897 944 958 962 978 987 995 996 1012 1053 1110 1172 1183 1222 1234 1304 1336 1338 1341 1342 1358 1377 1395 1403 1407 1408 1411 1423 1428 1431 1446 2563 2854 2897 2936 2937 2949 2957 2999 3005 3015 3029 3040 3043 3050", "structure_Å": "Ru1 0.00 0.00 1.77; C2 3.78 1.61 2.89; H3 4.26 2.60 2.89; H4 3.56 1.31 3.93; H5 4.48 0.87 2.47; C6 2.47 1.64 2.11; O7 1.98 0.30 2.04; C8 1.57 2.73 2.40; H9 2.07 3.66 2.70; C10 0.27 2.60 2.99; C11 -0.38 3.82 3.59; H12 0.03 4.75 3.17; H13 -1.47 3.79 3.42; H14 -0.22 3.82 4.68; O15 -0.37 1.50 3.13; C16 -2.73 -1.22 3.21; H17 -3.20 -2.21 3.34; H18 -1.66 -1.40 2.97; H19 -2.79 -0.67 4.17; C20 -3.41 -0.43 2.12; O21 -2.69 0.64 1.68; C22 -4.86 -0.32 2.24; H23 -5.35 -1.23 2.61; C24 -5.62 0.87 2.34; C25 -7.05 0.80 2.81; H26 -7.18 1.50 3.65; H27 -7.36 -0.21 3.11; H28 -7.77 1.19 2.03; O29 -5.13 2.05 2.07; Al(s) 2.18 -0.06 0.14; Al(s) -0.37 -1.85 0.01; Ru(s) -0.32 0.96 -0.26; Ru(s) 2.00 2.61 0.17; Ru(s) -2.76 -0.89 0.10; Al(s) -2.87 1.81 0.14; Al(s) -5.34 -0.04 -0.07; Ru(s) -5.31 2.62 0.06"}}, "notes": ["Whatever has over nine atoms other than H is in a wider cell than the rest. Each energy is taken against its own cell's clean slab."], "run_times": ["a search for a fragment's poses with the learned potential PET-MAD (141 atoms): 1,500 s on 16 vCPUs (Intel Xeon).", "a search for a step's saddles with the learned potential PET-MAD (141 atoms): 3,053 s on 16 vCPUs (AMD EPYC).", "rev-vdW-DF2 search for a saddle and its ends in our DFT code, with the learned potential PET-MAD choosing the steps (141 atoms): 8,802 s on 16 vCPUs (AMD EPYC).", "rev-vdW-DF2 relaxation of a slab in our DFT code (112 atoms): 59 s on 16 vCPUs (Intel Xeon).", "rev-vdW-DF2 single point on a slab in our DFT code, with a search for lower electronic states, 3 runs (112 to 141 atoms): 43 to 1,091 s each on 16 vCPUs (AMD EPYC, Intel Xeon).", "r²SCAN+rVV10 single point on a slab in our DFT code, with a search for lower electronic states, 2 runs (112 to 141 atoms): 177 to 315 s each on 16 vCPUs (AMD EPYC).", "optB88-vdW single point on a slab in our DFT code, with a search for lower electronic states, 2 runs (112 to 141 atoms): 94 to 302 s each on 16 vCPUs (AMD EPYC, Intel Xeon).", "RPBE single point on a slab in our DFT code, with a search for lower electronic states, 2 runs (112 to 141 atoms): 67 to 69 s each on 16 vCPUs (AMD EPYC).", "searches for saddles and their ends with a learned potential, and not DFT (141 atoms): 15 s on one shared H100.", "rev-vdW-DF2 force constants of an adsorbate by finite differences in our DFT code, 5 runs (141 atoms): 1,066 to 2,540 s each on 16 vCPUs (AMD EPYC, Intel Xeon)."]}